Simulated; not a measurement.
{"formula": "Zr8Sn", "space_group": "I4/mmm", "property": "relaxed structure and formation energy", "method": {"name": "r²SCAN", "program": "dft", "known_error": "On alloys and other crystals with few anions or none in our tests, it missed measured formation enthalpies by 0.05 eV per atom and volumes by 1.5% on average. Its competing phases and elements may have used any of our builds. Put on one zero, their energies agreed within 0.13 meV per atom in nine of ten, but about one magnetic run in fifty ended in another state."}, "notes": ["A learned potential took the relaxation's first steps, and DFT finished it. No distortion of lower symmetry was looked for, except any that an order of spins or orbitals brings, so the crystal may be unstable against one.", "The values with spin–orbit coupling rest on a further run, with no atom moved. All the others leave it out.", "The hull is built from a list of measured and predicted phases of these elements, in the same method. Most of those were relaxed by a learned potential and then loosely by DFT, which in a few left the potential's cell as it was.", "In our tests the cohesive energies of 22 transition metals missed by 0.4 eV per atom on average, and a compound carries its elements' errors in proportion.", "The states at the Fermi level are averaged over about 0.1 eV.", "A label such as Zr1 counts that element's sites, in the structure's order.", "The formation energy is relative to ω-Zr (lower in r²SCAN than its usual form) and grey Sn.", "Our list of phases has no other structure of this formula, so none was compared.", "r²SCAN puts grey tin, the reference for Sn, about 0.1 eV per atom too far below white tin, the metal (against the real difference in Mehl et al., arXiv:2010.07168). So a metal's formation energy can be about 0.1 eV too high for each Sn atom, as our fit to measured intermetallics also finds, with a wide scatter. That changes its energy above the hull only where elemental Sn is a competing phase."], "structure": {"cell": {"a": 9.738, "c": 4.348}, "sites": [["Zr", "8h", 0.3351, 0.3351, 0], ["Zr", "8i", 0.332, 0, 0], ["Sn", "2a", 0, 0, 0]], "relaxed_in": "r²SCAN", "before_relaxation": {"source": "a calculated one from the Alexandria database", "space_group": "I4/mmm", "cell": {"a": 9.739, "c": 4.35}, "sites": [["Zr", "8h", 0.3348, 0.3348, 0], ["Zr", "8i", 0.3324, 0, 0], ["Sn", "2a", 0, 0, 0]]}}, "values": {"formation_energy_eV_per_atom": -0.154, "energy_above_hull_meV_per_atom": 33, "cohesive_energy_eV_per_atom": 5.57, "band_gap_eV": 0.0, "states_at_fermi_level_per_eV_per_atom": 0.99, "unenhanced_sommerfeld_coefficient_mJ_per_K2_per_mol_of_atoms": 2.34, "density_g_per_cm3": 6.83, "volume_Å3_per_atom": 22.91, "magnetic_order": "none", "formation_energy_with_spin_orbit_eV_per_atom": -0.155, "band_gap_with_spin_orbit_eV": 0.0, "states_at_fermi_level_with_spin_orbit_per_eV_per_atom": 1.0, "dimensions_of_bonding": 3, "is_polar": false, "nearest_neighbours_Å": {"Zr–Sn": 3.14, "Zr–Zr": 3.15}, "neighbours": {"Zr1": "2 Sn at 3.14 Å and 10 Zr at 3.15 to 3.26 Å [cuboctahedron]", "Zr2": "11 Zr at 3.15 to 3.27 Å and 1 Sn at 3.23 Å [cuboctahedron]", "Sn": "12 Zr (8 at 3.14 and 4 at 3.23 Å) [cuboctahedron]"}, "lowest_mixture_of_other_formulas": [{"formula": "Zr", "share_of_atoms": 0.704}, {"formula": "Zr5Sn3", "space_group": "P6_3/mcm", "share_of_atoms": 0.296, "formation_energy_eV_per_atom": -0.633, "structure_is_from": "the Materials Project"}], "energy_above_that_mixture_meV_per_atom": 33}, "notes_on_the_results": {"notes": ["No lower state came from starting with parallel or opposed spins."]}, "run_times": {"relaxation_and_ground_state": ["The learned potential PET-MAD, first guess at the structure, which DFT may not use (9 atoms): 14 s on 4 vCPUs (AMD EPYC).", "r²SCAN single point, 12 runs: from 8 s (9 atoms, 160 k-points, light settings) to 26 s (18 atoms, 80 k-points, spin-polarised, light settings) on 4 vCPUs (AMD EPYC), summing to 3.7 min.", "r²SCAN single point, 4 runs (9 atoms, 160 k-points, spin-polarised, light settings): 8 to 13 s each on 16 vCPUs (AMD EPYC), summing to 43 s.", "r²SCAN relaxation (9 atoms, 180 k-points, 5 steps): 22 s on 4 vCPUs (AMD EPYC).", "r²SCAN single point with band energies (9 atoms, 320 k-points, bands at 129 k-points): 6 s on 16 vCPUs (AMD EPYC).", "r²SCAN single point with density of states (9 atoms, 81 k-points, 648-point k-mesh for the density of states): 13 s on 4 vCPUs (AMD EPYC).", "r²SCAN+SOC single point with density of states (9 atoms, 81 k-points, 648-point k-mesh for the density of states): 18 s on 16 vCPUs (AMD EPYC).", "Together these used 36 vCPU-minutes."]}}